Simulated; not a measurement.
{"formula": "Cs2AgBiBr6", "space_group": "Fm-3m", "property": "relaxed structure and ground state", "method": {"name": "revPBE+D3", "program": "dft", "in_general": "The crystal is relaxed with density functional theory in a plane-wave PAW code, using revPBE+D3, with spin. That is revPBE, a GGA functional, with the D3(BJ) correction for dispersion forces. DFT starts from a learned potential's guess (PET-MAD or PET-OMat) where that lies near the starting structure, and from the starting structure too where the guess goes far. A few collinear magnetic orders are tried wherever a moment survives, and the relaxation keeps the starting symmetry unless such an order lowers it. All this is at 0 K, for perfectly ordered crystals, without zero-point energy, spin–orbit coupling or a Hubbard U.", "caveats": ["Spin–orbit coupling, which is left out, may narrow or close this gap. In our tests on 266 insulators with bismuth, pooled over methods from PBE and r²SCAN to hybrids and G₀W₀, it took 0.45 eV off the gap in the median, and up to 1.7."]}, "structure": {"cell": {"a": 11.363}, "sites": [["Cs", "8c", 0.25, 0.25, 0.25], ["Ag", "4a", 0, 0, 0], ["Bi", "4b", 0.5, 0.5, 0.5], ["Br", "24e", 0.248, 0, 0]], "relaxed_in": "revPBE+D3", "starting_structure": "a calculated one from the Materials Project", "before_relaxation": {"space_group": "Fm-3m", "cell": {"a": 11.488}, "sites": [["Cs", "8c", 0.25, 0.25, 0.25], ["Ag", "4a", 0, 0, 0], ["Bi", "4b", 0.5, 0.5, 0.5], ["Br", "24e", 0.2492, 0, 0]]}}, "values": {"volume_Å3_per_atom": 36.68, "density_g_per_cm3": 4.81, "formation_energy_eV_per_atom": -1.134, "band_gap_eV": 1.34, "least_direct_gap_eV": 2.35, "magnetic_order": "none"}, "notes_on_the_results": {"notes": ["Relaxed Cs₂AgBiBr₆: space group Fm-3m, 10 atoms in the primitive cell, 36.68 Å³ per atom, 4.81 g/cm³", "Neighbours: Cs has 12 Br at 4.02 Å [CsBr₁₂ cuboctahedron]. Ag has 6 Br at 2.82 Å [AgBr₆ octahedron]. Bi has 6 Br at 2.86 Å [BiBr₆ octahedron]. Br has 1 Ag at 2.82 Å, 1 Bi at 2.86 Å (Ag–Br–Bi 180°) and 4 Cs at 4.02 Å.", "Formation energy: −1.134 eV per atom, from bcc Cs (space group Im-3m), fcc Ag (space group Fm-3m), rhombohedral Bi (space group R-3m) and solid Br₂ (space group Cmce).", "Magnetism: no moments survive from a start with parallel spins.", "Band gap (revPBE+D3): 1.34 eV, indirect, from X to L. The least direct gap is 2.35 eV, at a point near k = (0.68, 0.53, 0.28). Spin–orbit coupling, which is left out, may narrow or close this gap. In our tests on 266 insulators with bismuth, pooled over methods from PBE and r²SCAN to hybrids and G₀W₀, it took 0.45 eV off the gap in the median, and up to 1.7. Here k is in the reciprocal axes of the conventional cell."]}, "run_times": {"this_calculation": ["revPBE+D3 single point (10 atoms, 3×3×3 k-mesh, spin-polarised): 20 s on 4 vCPUs (Intel Xeon).", "revPBE+D3 relaxation, 2 runs (10 atoms): 11 s (5×5×5 k-mesh, 2 steps) and 34 s (3×3×3 k-mesh, 4 steps) on 4 vCPUs (Intel Xeon).", "revPBE+D3 single point with band energies, 3 runs (10 atoms, 3×3×3 k-mesh): from 9 s (bands at 22 k-points) to 24 s (bands at 37 k-points) on 4 vCPUs (Intel Xeon), summing to 53 s.", "s-dftd3, D3 dispersion energies at several volumes (10 atoms): 1 s on 4 vCPUs (AMD EPYC).", "Together these used 7.9 vCPU-minutes."]}}